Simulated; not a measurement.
{"formula": "Sc3Au4Ga4", "space_group": "Immm", "property": "orbital make-up of the electronic states", "method": {"name": "r²SCAN, with Löwdin's projections of the states", "program": "our DFT code", "known_error": "In our tests on 61 crystals, our DFT code and VASP agreed within 0.05 eV on a centre and 1 point on a share nine times in ten, but another choice of orbitals often changes a share by 10 to 60% of itself, and typically moves a centre by 0.1 eV, or by 0.3 for an early metal's d and 0.7 for a metal's p."}, "notes": ["Our DFT code projects the states on free atoms' orbitals, made orthogonal by Löwdin's method, and our own script averages over energy, so counts and shares are approximate.", "A shell's centre is the mean energy of the middle 80% of its filled states, over all its element's atoms, and its marks are the means around their 10% and 90% points. Its count includes its share of the bonds, so a formally empty shell has one too.", "Energies are from the Fermi level, and states are counted down to −12 eV, or −17 for Sc 3d, Ga 4s and Ga 4p. A shell may have gaps between its marks, so its centre is a mean and needn't be a level. Weight in a distant band can pull a mark far out, and the centre too.", "Densities of states are of both spins, and are converged to about 5%, except beside narrow peaks and in dips. Those at the Fermi level are averaged over about 0.1 eV, so beside a steep edge they take in its tail.", "The rest of the states lies in shells that aren't named, such as most elements' outer s, or in no orbital, as between the atoms. Most metals' empty p shells aren't projected on, so their neighbours' counts and shares take in part of that weight.", "The d shell of Sc is wide enough to take in part of the neighbours' states, so its weight in the filled states and at the Fermi level can be too high.", "These states are calculated without spin–orbit coupling, which would split Au 5d."], "structure": {"cell": {"a": 3.306, "b": 4.475, "c": 26.964}, "sites": [["Sc", "2a", 0, 0, 0], ["Sc", "4j", 0.5, 0, 0.3609], ["Au", "4i", 0, 0, 0.2709], ["Au", "4j", 0.5, 0, 0.0913], ["Ga", "4i", 0, 0, 0.454], ["Ga", "4j", 0.5, 0, 0.1851]], "relaxed_in": "r²SCAN", "starting_structure": "a calculated one from the Alexandria database"}, "values": {"filled_shells": {"Sc 3d": {"electrons_per_atom": 1.8, "centre_eV": -2.27, "lower_mark_eV": -6.4, "upper_mark_eV": -0.3}, "Au 5d": {"electrons_per_atom": 9.6, "centre_eV": -5.3, "lower_mark_eV": -6.5, "upper_mark_eV": -3.7}, "Ga 4s": {"electrons_per_atom": 1.2, "centre_eV": -7.02, "lower_mark_eV": -9.5, "upper_mark_eV": -2.4}, "Ga 4p": {"electrons_per_atom": 2.6, "centre_eV": -3.32, "lower_mark_eV": -7.2, "upper_mark_eV": -0.7}}, "states_at_the_fermi_level_per_eV_per_atom": 0.42, "mean_states_per_eV_per_atom_in_ranges_from_the_fermi_level": {"−1.5 to 0 eV": 0.44, "−0.3 to 0 eV": 0.39, "0 to 0.3 eV": 0.45, "0 to 1.5 eV": 0.5}, "shares_at_the_fermi_level_percent": {"Sc 3d": 55, "Ga 4p": 24, "Au 5d": 8, "Ga 4s": 2, "the rest": 10}, "states_at_the_fermi_level_per_eV_per_atom_of_its_element": {"Sc 3d": 0.85, "Au 5d": 0.092, "Ga 4s": 0.026, "Ga 4p": 0.28}}, "ground_state": {"method": "r²SCAN", "program": "our DFT code", "energy_above_hull_meV_per_atom": 46, "magnetic_order": "none"}, "notes_on_the_results": {"notes": ["Within 1.5 eV of the Fermi level the density of states, per eV and atom and averaged over about 0.1 eV, is highest (0.71) at the upper end of that range. Within 1.5 eV of the Fermi level it is lowest (0.35) at −0.35 eV."]}, "run_times": {"this_property": ["Our DFT code, r²SCAN single point with density of states (11 atoms, 11×11×11 k-mesh, 20×20×20 k-mesh for the density of states): 1.9 min on 16 vCPUs (AMD EPYC)."]}}